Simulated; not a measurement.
{"formula": "ZrO2", "space_group": "P2_1/c", "property": "point defect", "of": {"defect": "In on Zr's site"}, "method": {"name": "HSE06 supercell at one k-point, with the atoms relaxed from where r²SCAN left them after a search in PBEsol, and corrected for its size, with r²SCAN's changes of energy in a larger supercell of 144 atoms", "program": "VASP 6.6.1, with our DFT code for the band gap and the permittivities, and pydefect 0.10.1 for the correction", "known_error": "Only two deep acceptors' levels were checked, which were 0.06 and 0.13 eV deeper than measured; those tests had no larger supercell and no relaxation in the hybrid. This method failed a later check on impurities of many sorts, though it would have passed without the cases in Ge. It missed 11 of 52 measured levels, and we allowed at most a fifth. With each missed one put at a band edge, it was off by 17% of the gap on average, and a guess of mid-gap by 24%. That leaves out 54 more, which it hadn't settled or hadn't been run for. Of the 33 in hosts other than Ge it missed 2, and was off by 9%, against that guess's 24%."}, "notes": ["Charges from +3 to −1 were calculated, in a supercell of 72 atoms whose images lie 9.6 Å apart. There, at one mean-value k-point, away from Γ, VASP relaxed 55 defect structures with PBEsol, and then, with r²SCAN, the best at each charge that the defect held. A relaxation stops, often at its first step in the second functional, once it is predicted to gain under 4 meV more in the first or 8 meV in the second, and that gain is counted. One that runs out of steps may have up to 50 meV left. The size correction (after Kumagai and Oba) uses a static permittivity of 17 to 23 by axis.", "No charge more negative than −1 was calculated, so any level at which this In takes electrons into its own s shell is missing. This In has no valence electron left to give once the defect's charge is −1, so at +1 the further holes are on the host's atoms. Only the nearest neighbours are listed, so longer bonds may be left out.", "The remaining notes are on the crystal's structure and ground state.", "The gap in r²SCAN is typically 20 to 30% too narrow, by our tests."], "caution": "Some of these results are doubtful; see the notes after them.", "structure": {"cell": {"a": 5.154, "b": 5.225, "c": 5.332, "beta": 99.41}, "sites": [["Zr", "4e", 0.2239, 0.0422, 0.2903], ["O", "4e", 0.0503, 0.7427, 0.5222], ["O", "4e", 0.4313, 0.1674, 0.6551]], "relaxed_in": "r²SCAN", "starting_structure": "a measured one from the Crystallography Open Database"}, "values": {"host_band_gap_eV": 5.26, "stable_charges": null, "transition_levels": [{"charges": "+1/-1", "above_valence_band_eV": null, "below_conduction_band_eV": null}]}, "ground_state": {"method": "r²SCAN", "program": "our DFT code", "energy_above_hull_meV_per_atom": 0, "magnetic_order": "none"}, "notes_on_the_results": {"notes": ["VASP then relaxed the perfect cell and five of the defect's structures in HSE06, on the same lattice. The perfect cell's atoms moved by up to 0.01 Å, which gained 0.03 eV, and the defect's structures were given the same moves beforehand. The valence-band top is the perfect cell's highest level, moved by r²SCAN's step from its k-point to the true top. The gap of 5.26 eV is HSE06's by our DFT code on r²SCAN's structure, plus the 0.05 eV by which relaxing widened it at the cell's k-point.", "The study in r²SCAN has these doubts. At a charge of +2 the last hole lies on the host, is repelled by the defect, and is bound by less than the valence-band top moves from r²SCAN to HSE06, so that charge isn't counted. At a charge of +1, but for the move of the valence-band top to HSE06's, holes are bound hardly more deeply than in the perfect crystal, if at all, and may lie on the host. So that charge isn't counted. Whether a charge more positive than −1 is stable isn't known, since that turns on an energy that this method can't give. The hybrid started only from its structures, so a level beside a charge of +1 isn't settled here either.", "A charge of +2 isn't counted, since in r²SCAN the last carrier at +2 lies on the host, and is repelled by the defect.", "With r²SCAN, VASP also relaxed the states that are stable or nearly so in a larger supercell, of 144 atoms whose images lie 12.5 Å apart, and corrected them likewise. That changed their energies by +0.04 eV at +2, +0.08 eV at +1, −0.01 eV at 0 and 0.00 eV at −1. HSE06 wasn't run in that cell, and its energies at those charges are given the same changes.", "As the Fermi level rises through the gap, the defect's charge seems to go from +2 to +1, then −1. (+2/+1) isn't settled, and came out 0.37 eV above the valence-band top and 4.88 eV below the conduction-band bottom. (+1/−1) isn't settled, and came out 0.94 eV above the valence-band top and 4.32 eV below the conduction-band bottom. It takes more than one electron at once (negative U), and there the charge 0 lies 0.31 eV higher.", "Counting from the valence-band top, the study from r²SCAN's energies, in HSE06's gap of 5.21 eV on r²SCAN's structure, has (+2/+1) at 0.28 eV; (+1/−1) at 0.81 eV. Not all of that study's levels are settled.", "At a charge of −1, it has 7 O at 2.11 to 2.39 Å, where Zr had 7 O at 2.05 to 2.27 Å. At a charge of +1, it has 7 O at 2.10 to 2.42 Å, where Zr had 7 O at 2.05 to 2.27 Å, and one O atom has moved 1.0 Å off its site, and two O have formed a bond of 1.48 Å. At a charge of +2, with one unpaired electron and 89% of the atoms' spin on two O, it has 7 O at 2.11 to 2.45 Å, where Zr had 7 O at 2.05 to 2.27 Å, and lies 0.4 Å off the site, and one O atom has moved 1.4 Å off its site, and two O have formed a bond of 1.31 Å.", "At a charge of +3 the run of a structure that isn't among the stable ones in r²SCAN didn't finish soundly, and is left out.", "The defect's own relaxation in HSE06 gained 0.20 eV at +2, 0.03 eV at +1, 0.02 eV at 0 and 0.01 eV at −1.", "The following capture's numbers are only for information, and aren't settled, since one of its two states isn't counted as stable. At a charge of 0 the defect can capture an electron from the conduction-band bottom, which frees 4.62 eV. The atoms then move, by 2.6 amu^½ Å in mass-weighted distance, and give 1.30 eV to phonons, so the emission peaks at 3.32 eV. Of that relaxation, 0.34 eV is the correction for the cell's size, mostly for the ions' polarisation beyond it. The motion and its forces are only those within the cell. By the forces that set off that motion, the phonons' mean energy is 51 meV, and so the Huang–Rhys factor is 25. That makes the band 0.61 eV wide at half its height in the cold, and 0.70 eV at 300 K. The two states' parabolas cross 2.1 eV up, which is the classical barrier to capture without light. Any error in HSE06's gap passes into these energies. This capture is at the level (0/−1), 0.63 eV above the valence-band top and 4.62 eV below the conduction-band bottom. That isn't among the levels above, since the state at a charge of 0 misses being stable by 0.31 eV where it comes nearest. In that state, with one unpaired electron and 75% of the atoms' spin on one O, it has 7 O at 2.10 to 2.39 Å, where Zr had 7 O at 2.05 to 2.27 Å.", "HSE06 often makes so wide a gap too narrow, by a few tenths of an eV or, in the widest, by over 2 eV, so levels may lie further from one edge or both than is given, and one just inside the true gap may be missed.", "This defect has settled charges or levels only in r²SCAN, so no other functional confirms them. The defect wasn't calculated in DD-RSH-CAM.", "Across a series of dopants on Zr's site in this crystal, r²SCAN, HSE06 and DD-RSH-CAM mostly agree on the trend of the levels that all three give as values. Among 13 dopants, 30 pairs of those levels have the same charges and lie at least 5% of the gap apart in some functional, and all three put 29 of these pairs in the same order. That leaves out any level that one of them doesn't settle, on which they may agree less. On whether a dopant can turn positive, negative, both or neither anywhere in the gap, they agree for 10 of the 10 whose stable charges all three give."]}, "run_times": {"this_property": ["Our DFT code, r²SCAN single point (12 atoms, 72 k-points): 8 s on 4 vCPUs (AMD EPYC).", "Our DFT code, HSE06 single point with band energies (12 atoms, 40 k-points, bands at 5 k-points): 29 s on 16 vCPUs (AMD EPYC).", "Our DFT code, r²SCAN single point with band energies (12 atoms, 126 k-points, bands at 4 k-points): 7 s on 4 vCPUs (AMD EPYC).", "Our DFT code, r²SCAN DFPT Γ-point phonons, permittivity and Born charges with their ground state (12 atoms, 72 k-points, further k-points of its own for the field's response): 28 s on 16 vCPUs (Intel Xeon).", "pydefect, finite-size charge corrections, 73 runs: 2 to 5 s each on 4 vCPUs (AMD EPYC), summing to 3.5 min.", "Its runs, timed or not, include those on the perfect crystal, and the semilocal search for the defect's structures."]}}